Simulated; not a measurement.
{"formula": "LaCuGe3", "space_group": "Cmmm", "property": "plasma frequency and Fermi velocity", "method": {"name": "r²SCAN", "program": "The DFT code and BoltzTraP2 26.3.1", "known_error": "In our tests on 28 metals, its plasma frequencies missed the measured ones by 13% in the median and were mostly too high, most of all in the magnets Fe and FeSn, at 1.7 and 2.6 times the measured."}, "notes": ["BoltzTraP2 interpolated the bands from 9093 irreducible k-points. The sums over the Fermi surface are at 300 K, without spin–orbit coupling. The plasma frequency is Drude's, unscreened. All electrons are taken to have one mean free path λ, which isn't calculated. Correlations that make electrons heavier are left out."], "caution": "The crystal's structure or ground state is in some doubt; see the notes after the results.", "structure": {"cell": {"a": 4.254, "b": 21.775, "c": 4.35}, "sites": [["La", "4i", 0, 0.1666, 0], ["Cu", "4j", 0, 0.3911, 0.5], ["Ge", "4i", 0, 0.4438, 0], ["Ge", "4j", 0, 0.0559, 0.5], ["Ge", "4j", 0, 0.2812, 0.5]], "relaxed_in": "r²SCAN", "starting_structure": "a guess, made by putting other elements into a known structure and scaling its cell"}, "values": {"plasma_frequency_eV": 3.93, "rms_fermi_velocity_1e5_m_per_s": 6.28, "resistivity_times_mean_free_path_1e-16_ohm_m2": 21.9, "lowest_plasma_frequency_eV": 2.37, "highest_plasma_frequency_eV": 4.59, "resistivity_times_mean_free_path_along_best_axis_1e-16_ohm_m2": 17.3, "resistivity_times_mean_free_path_along_worst_axis_1e-16_ohm_m2": 44.8}, "ground_state": {"method": "r²SCAN", "program": "dft", "energy_above_hull_meV_per_atom": 58, "magnetic_order": "none"}, "notes_on_the_results": {"notes": ["The plasma frequency is 4.59 eV along c, 4.43 along a and 2.37 along b, with a root mean square of 3.93. On their own k-mesh, these sums have 0.30 states per eV and atom at the Fermi level.", "The resistivity times λ is 17.3 × 10⁻¹⁶ Ω m² along c, 17.6 along a and 44.8 along b, with a harmonic mean of 21.9.", "The remaining notes are on the crystal's structure and ground state.", "Another structure of this formula, one from Alexandria in space group P2/m, lies 11 meV per atom below the crystal."]}, "run_times": {"this_property": ["r²SCAN single point with band energies, 17 runs (10 atoms, 270 k-points): from 12 s (bands at 85 k-points) to 71 s (bands at 1,668 k-points) on 16 vCPUs, summing to 10 min.", "BoltzTraP2, band interpolation and Boltzmann transport, 4 runs (10 atoms, 5 bands): from 4 s (85 irreducible k-points) to 11 s (1,269 irreducible k-points) on 4 vCPUs (Intel Xeon), summing to 28 s.", "BoltzTraP2, band interpolation and Boltzmann transport, 2 runs (10 atoms, 5 bands): 41 s (3,335 irreducible k-points) and 5.4 min (9,093 irreducible k-points) on 32 vCPUs.", "Together these used 6.0 vCPU-hours."]}}